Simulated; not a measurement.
{"formula": "AgIn3P2Se2", "space_group": "P-4m2", "property": "vacancy", "of": {"defect": "In vacancy", "site": ["In", "2f", 0.5, 0.5, 0.2597], "ends_as": "Ag on In's site, 4.3 Å from a vacancy of Ag", "charge": 0}, "method": {"name": "r²SCAN+rVV10 supercell, relaxed in a fixed cell", "program": "dft", "known_error": "In 25 pure metals the vacancy's energy was 0.3 eV from the measured one on average and up to 1.1 eV off, and five vacancies other than O's in compounds with a gap were 0.2 to 1.1 eV too low; no alloy or metallic compound was checked, and of magnetic compounds only two oxides, whose O vacancies were 0.3 and 0.9 eV too high."}, "notes": ["It is in a supercell of 64 atoms that repeats every 11.8 Å.", "In the compound the chemical potential of In is at most its element's, and wherever it is lower, the vacancy costs less by as much.", "This functional tends to spread holes that may really be localised, with a distortion and a deep level, and no starting structure was made to localise a single one.", "Only the neutral defect was calculated, though in a crystal with a gap a charged one may cost less.", "An element's sites are numbered in the order in which the structure lists them.", "The remaining notes are on the crystal's structure and ground state.", "r²SCAN+rVV10 puts Cu's and Ag's filled d levels too high, so such a compound's gap is typically 0.6 to 1.1 eV too narrow, and can close."], "caution": "Some of these results are doubtful; see the notes after them.", "values": {"formation_energy_with_its_atom_put_in_its_element_eV": 2.94, "the_same_with_no_atom_moved_eV": 4.53, "element_as": "fcc In (space group Fm-3m)", "change_of_net_moment_muB": null}, "structure": {"cell": {"a": 4.175, "c": 12.172}, "sites": [["Ag", "1a", 0, 0, 0], ["In", "1d", 0, 0, 0.5], ["In", "2f", 0.5, 0.5, 0.2597], ["P", "2g", 0, 0.5, 0.3795], ["Se", "2g", 0, 0.5, 0.8686]], "relaxed_in": "r²SCAN+rVV10", "starting_structure": "a calculated one, made by putting other elements into a structure from the Materials Project or the Crystallography Open Database and relaxing it with the learned potential PET-OMat"}, "ground_state": {"method": "r²SCAN+rVV10", "program": "dft", "energy_above_hull_meV_per_atom": 12, "magnetic_order": "none"}, "notes_on_the_results": {"notes": ["Of the sites that DFT relaxed, the cheapest is In2.", "Relaxing moves the nearest atoms: 2 P by 0.11 Å inwards; 2 Se by between 0.08 Å inwards and 0.15 Å outwards. One Ag atom moves into the empty site and leaves its own, so the defect is an antisite, 4.3 Å from a vacancy of Ag. The distances that shorten by 0.4 Å or more, to under 3.6 Å, are 1 Ag–P from 6.57 to 2.45 Å, 1 Ag–P from 5.07 to 2.46 Å and 1 Ag–Se from 4.93 to 2.70 Å.", "It has no moment in this cell, where both spins share an odd number of electrons equally, though a lone vacancy would have at least one unpaired. The crystal's gap in r²SCAN+rVV10 is 0.44 eV, and the vacancy leaves 3.0 holes in the valence band or near it. Electrons or holes crowd the band of so small a cell, and an estimate of that, 0.28 eV, has been taken off the energy. Even so, the vacancy's energy can lie 0.5 eV from a lone one's.", "A learned potential (PET-OMat) gave DFT its first guesses, and found no other low minimum by pushing the atoms around this vacancy. The potential also relaxed nearby atoms of other elements into the empty site. Only its lowest result was a further starting structure for DFT, with one Ag moved in from 4.3 Å away. That led to the lowest form. No run began with a new bond between the anions around the site that the Ag left, which might lower the form with the moved Ag. A form with the site still empty could persist behind a barrier, which wasn't calculated. Such a starting structure might lower another site too. Such a search can miss a still lower form. Also relaxed: In2 from its first guess, 0.71 eV higher (its largest move is Se's 0.49 Å and its shortest new contact is Ag–Ag at 3.33 Å); In1, 1.00 eV higher (its largest move is P's 0.33 Å). Part of that comparison is only on the relaxation's coarser k-points."]}, "run_times": {"this_property": ["The learned potential PET-OMat, relaxations of a supercell with a vacancy (63 atoms, 2 defect positions): 52 s on 16 vCPUs (AMD EPYC).", "r²SCAN+rVV10 relaxation in a fixed cell, 4 runs (63 atoms, 8 k-points): from 31 s (5 steps) to 55 s (7 steps) on 16 vCPUs (AMD EPYC), summing to 2.9 min.", "r²SCAN+rVV10 single point, 11 runs (63 atoms): from 23 s (8 k-points) to 1.9 min (8 k-points, spin-polarised) on 16 vCPUs (AMD EPYC), summing to 12 min.", "r²SCAN+rVV10 single point, 2 runs (8 atoms): 10 s (64 k-points) and 18 s (288 k-points) on 4 vCPUs (AMD EPYC).", "r²SCAN+rVV10 relaxation in a fixed cell, 2 runs (8 k-points): 47 s (64 atoms, 5 steps) and 2.7 min (63 atoms, 4 steps) on 16 vCPUs (Intel Xeon).", "r²SCAN+rVV10 single point, 4 runs (63 atoms): from 5.2 min (36 k-points) to 12 min (8 k-points, spin-polarised) on 16 vCPUs (Intel Xeon), summing to 33 min.", "r²SCAN+rVV10 single point (63 atoms, 8 k-points, spin-polarised): 11 min on 4 vCPUs (Intel Xeon).", "Together these used 15 vCPU-hours.", "Its runs, timed or not, include those on the perfect crystal, but not any shared ones behind its element's energy.", "Besides those, the learned potential PET-OMat, relaxations with an atom of another element moved into the empty site: 6 min on 16 vCPUs (AMD EPYC), for 64 vacancies at once."]}}